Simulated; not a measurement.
{"series": "S adatoms on metals' hcp (10-10) faces", "what_changes": "the substrate's metal", "about": "These values are gathered from the members' own records, and the series may have further members that aren't given here. A pair of members is compared in the methods that have both. The methods disagree on it if two put it in opposite orders, each by more than any stated margin, and it's otherwise too close to tell if one is within that margin. Signs are counted likewise. A percentage is null where the mean size is within the margin. Agreement between methods doesn't show that they're right.", "quantities": [{"quantity": "barrier for hopping, in the easiest direction, in eV", "methods_and_checks": ["Plane-wave PAW in the DFT code. Sites and paths were searched on a learned potential that was corrected to each member's first method, and were converged in every semilocal one, while any hybrid's values are single points. A barrier for hopping is the highest saddle on the lowest route that was found from the adatom's lowest site to a copy of it, less that site's energy. On flat faces, mostly of metals, r²SCAN+rVV10's barriers have a median error of 26% against 87 measurements, which misses our mark of 20%."], "members": [{"member": "Co(10-10)", "RPBE": 0.349, "r²SCAN+rVV10": 0.277}, {"member": "Ru(10-10)", "note": "Its own record lists a doubt.", "PBEsol": 0.592, "r²SCAN+rVV10": 0.591, "RPBE": 0.515}], "agreement": {"margin": 0.02, "r²SCAN+rVV10 against RPBE": {"on_each_member's_sign": {"agree": 2, "disagree": 0}, "on_each_pair's_order": {"agree": 1, "disagree": 0}, "mean_difference": 0.002, "mean_absolute_difference_as_percent_of_the_mean_size": 17.1, "mean_absolute_difference_in_changes_between_members_as_percent_of_their_mean_size": 89.2}}}, {"quantity": "barrier for hopping, in any other direction, in eV", "methods_and_checks": ["Plane-wave PAW in the DFT code. Sites and paths were searched on a learned potential that was corrected to each member's first method, and were converged in every semilocal one, while any hybrid's values are single points. A barrier for hopping is the highest saddle on the lowest route that was found from the adatom's lowest site to a copy of it, less that site's energy. On flat faces, mostly of metals, r²SCAN+rVV10's barriers have a median error of 26% against 87 measurements, which misses our mark of 20%."], "members": [{"member": "Co(10-10)", "RPBE": 0.608, "r²SCAN+rVV10": 0.66}, {"member": "Ru(10-10)", "note": "Its own record lists a doubt.", "PBEsol": 0.775, "r²SCAN+rVV10": 0.776, "RPBE": 0.567}], "agreement": {"margin": 0.02, "r²SCAN+rVV10 against RPBE": {"on_each_member's_sign": {"agree": 2, "disagree": 0}, "on_each_pair's_order": {"agree": 0, "disagree": 1}, "mean_difference": 0.131, "mean_absolute_difference_as_percent_of_the_mean_size": 22.2, "mean_absolute_difference_in_changes_between_members_as_percent_of_their_mean_size": 382.9}}}, {"quantity": "adsorption energy, in eV", "methods_and_checks": ["Plane-wave PAW in the DFT code. Sites and paths were searched on a learned potential that was corrected to each member's first method, and were converged in every semilocal one, while any hybrid's values are single points. An adsorption energy is from the clean slab and the free atom, and is negative where the atom binds. Against 26 measured adsorption energies of metal atoms, nearly all on metals, r²SCAN+rVV10's median error is 26% (0.53 eV; always guessing the measured median gives 15%), and it binds too strongly in 21. That misses our mark of 10%."], "members": [{"member": "Co(10-10)", "RPBE": -4.925, "r²SCAN+rVV10": -5.514}, {"member": "Ru(10-10)", "note": "Its own record lists a doubt.", "PBEsol": -6.507, "r²SCAN+rVV10": -6.194, "RPBE": -5.42}], "agreement": {"margin": 0.02, "all methods": {"on_each_member's_sign": {"agree": 2, "disagree": 0}, "on_each_pair's_order": {"agree": 1, "disagree": 0}}, "r²SCAN+rVV10 against RPBE": {"on_each_member's_sign": {"agree": 2, "disagree": 0}, "on_each_pair's_order": {"agree": 1, "disagree": 0}, "mean_difference": -0.682, "mean_absolute_difference_as_percent_of_the_mean_size": 13.2, "mean_absolute_difference_in_changes_between_members_as_percent_of_their_mean_size": 37.4}}}]}